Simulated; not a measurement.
{"formula": "Sc5NiPd4", "space_group": "P4/mmm", "property": "orbital make-up of the electronic states", "method": {"name": "r²SCAN, with Löwdin's projections of the states", "program": "our DFT code", "known_error": "In our tests on 61 crystals, our DFT code and VASP agreed within 0.05 eV on a centre and 1 point on a share nine times in ten, but another choice of orbitals often changes a share by 10 to 60% of itself, and typically moves a centre by 0.1 eV, or by 0.3 for an early metal's d and 0.7 for a metal's p."}, "notes": ["Our DFT code projects the states on free atoms' orbitals, made orthogonal by Löwdin's method, and our own script averages over energy, so counts and shares are approximate.", "A shell's centre is the mean energy of the middle 80% of its filled states, over all its element's atoms, and its marks are the means around their 10% and 90% points. Its count includes its share of the bonds, so a formally empty shell has one too.", "Energies are from the Fermi level, and states are counted down to −12 eV, or −17 for Sc 3d. A shell may have gaps between its marks, so its centre is a mean and needn't be a level. Weight in a distant band can pull a mark far out, and the centre too.", "Densities of states are of both spins, and are converged to about 5%, except beside narrow peaks and in dips. Those at the Fermi level are averaged over about 0.1 eV, so beside a steep edge they take in its tail.", "The rest of the states lies in shells that aren't named, such as most elements' outer s, or in no orbital, as between the atoms. Most metals' empty p shells aren't projected on, so their neighbours' counts and shares take in part of that weight.", "The d shell of Sc is wide enough to take in part of the neighbours' states, so its weight in the filled states and at the Fermi level can be too high."], "values": {"filled_shells": {"Sc 3d": {"electrons_per_atom": 1.8, "centre_eV": -2.4, "lower_mark_eV": -4.5, "upper_mark_eV": -0.3}, "Ni 3d": {"electrons_per_atom": 8.9, "centre_eV": -2.07, "lower_mark_eV": -2.8, "upper_mark_eV": -1.2}, "Pd 4d": {"electrons_per_atom": 9.3, "centre_eV": -3.74, "lower_mark_eV": -4.6, "upper_mark_eV": -2.6}}, "states_at_the_fermi_level_per_eV_per_atom": 0.6, "mean_states_per_eV_per_atom_in_ranges_from_the_fermi_level": {"−1.5 to 0 eV": 0.5, "−0.3 to 0 eV": 0.56, "0 to 0.3 eV": 0.69, "0 to 1.5 eV": 1.09}, "shares_at_the_fermi_level_percent": {"Sc 3d": 52, "Pd 4d": 12, "Ni 3d": 8, "the rest": 28}, "states_at_the_fermi_level_per_eV_per_atom_of_its_element": {"Sc 3d": 0.63, "Ni 3d": 0.47, "Pd 4d": 0.18}}, "structure": {"cell": {"a": 3.259, "c": 16.408}, "sites": [["Sc", "1a", 0, 0, 0], ["Sc", "2g", 0, 0, 0.2033], ["Sc", "2g", 0, 0, 0.407], ["Ni", "1d", 0.5, 0.5, 0.5], ["Pd", "2h", 0.5, 0.5, 0.102], ["Pd", "2h", 0.5, 0.5, 0.3045]], "relaxed_in": "r²SCAN", "starting_structure": "a calculated one from the Alexandria database"}, "ground_state": {"method": "r²SCAN", "program": "our DFT code", "energy_above_hull_meV_per_atom": 4, "magnetic_order": "none"}, "notes_on_the_results": {"notes": ["Within 1.5 eV of the Fermi level the density of states, per eV and atom and averaged over about 0.1 eV, is highest (1.89) at +1.10 eV. It stays above half of that from +0.63 to +1.33 eV. Within 1.5 eV of the Fermi level it is lowest (0.40) at −1.05 eV."]}, "run_times": {"this_property": ["Our DFT code, r²SCAN single point with density of states (10 atoms, 363 k-points, 1,600-point k-mesh for the density of states): 20 s on 16 vCPUs (AMD EPYC)."]}}